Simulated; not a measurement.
{"formula": "La2Co3Si5", "space_group": "Ibam", "property": "electric field gradients and quadrupole couplings", "method": {"name": "r²SCAN", "program": "dft", "known_error": "In our tests on 74 crystals, none a known magnet or with a U, 83 quadrupole couplings lay typically 10% from the measured ones, but small ones can be far off, and in four salts with nearly degenerate d orbitals Fe's Mössbauer splittings were mostly 1.6 to 3 times too large."}, "notes": ["The gradients are for atoms at rest. Vzz is the tensor's principal value of largest size. A coupling is the size of eQVzz/h, for the isotope's tabulated quadrupole moment Q (Stone, IAEA, INDC(NDS)-0833, 2021). A site's number counts its element's sites in the structure's order.", "The remaining notes are on the crystal's structure and ground state.", "r²SCAN puts the magnetic metals Cr, Fe and Co too low in energy beside many of their compounds, so one that has been made can seem unstable, most of all where that element is among its competing phases.", "r²SCAN can give a metal moments that are too large, or that the real one lacks, and can choose the wrong order."], "caution": "Some of these results are doubtful; see the notes after them.", "values": {"sites": {"La": {"Vzz_1e21_V_per_m2": 4.2, "asymmetry": 0.35, "isotope": "139La", "quadrupole_coupling_size_MHz": 20.9, "highest_NQR_line_MHz": 4.43}, "Co1": {"Vzz_1e21_V_per_m2": 6.03, "asymmetry": 0.85, "Vzz_axis": "along b", "isotope": "59Co", "quadrupole_coupling_size_MHz": 61.2, "highest_NQR_line_MHz": 12.1}, "Co2": {"Vzz_1e21_V_per_m2": 1.46, "asymmetry": 0.92, "isotope": "59Co", "quadrupole_coupling_size_MHz": 14.8, "highest_NQR_line_MHz": 2.89}, "Si1": {"Vzz_1e21_V_per_m2": -2.81, "asymmetry": 0.66}, "Si2": {"Vzz_1e21_V_per_m2": -4.51, "asymmetry": 0.32}, "Si3": {"Vzz_1e21_V_per_m2": -3.26, "asymmetry": 0.46}}}, "structure": {"cell": {"a": 9.73, "b": 11.525, "c": 5.755}, "sites": [["La", "8j", 0.241, 0.3702, 0], ["Co", "4a", 0, 0, 0.25], ["Co", "8j", 0.114, 0.6337, 0], ["Si", "4b", 0.5, 0, 0.25], ["Si", "8g", 0, 0.2429, 0.25], ["Si", "8j", 0.1428, 0.1068, 0]], "relaxed_in": "r²SCAN", "starting_structure": "a calculated one from the Open Quantum Materials Database"}, "ground_state": {"method": "r²SCAN", "program": "dft", "energy_above_hull_meV_per_atom": 40, "magnetic_order": "antiferromagnetic", "kind_of_order_is_decided_in_this_method": false}, "notes_on_the_results": {"notes": ["By Löwdin's projections, Co1's d orbitals hold 7.92 electrons, and dxy + dx²−y² − (dxz + dyz)/2 − dz² is +0.13, with z along the axis of Vzz; Co2's d orbitals hold 8.02 electrons, and dxy + dx²−y² − (dxz + dyz)/2 − dz² is +0.06, with z along the axis of Vzz. These counts move charge from anions to cations, so they compare only between sites with like neighbours, and to about 0.03 electron. A positive imbalance makes Vzz more positive, but uneven p orbitals, which aren't counted, often outweigh it.", "At La, Si1, Si2 and Si3, a coarser mesh of k-points may change the gradient by up to a quarter, or by 0.04 × 10²¹ V/m² where it is small.", "The gradients are those of the magnetic state, whose order, uneven filling of the orbitals or slight distortion can give a site a gradient or an asymmetry that the structure's symmetry forbids. Where it makes a site's atoms differ, the largest is given. Vzz runs from −1.41 to +1.46 at Co2. An NQR line leaves out the hyperfine field of that order, which would split it.", "Where the asymmetry is near 1, Vzz's sign and axis say little.", "The remaining notes are on the crystal's structure and ground state.", "The crystal's relaxation began in space group C2/c with 20 atoms in the primitive cell, and ended within 0.03 Å of the higher symmetry of space group Ibam.", "The magnetic order is undecided, since the lowest states are too close to rank with confidence."]}, "run_times": {"this_property": ["r²SCAN single point with electric field gradients, 2 runs (40 atoms, spin-polarised): 5.6 min (100 k-points) and 18 min (168 k-points) on 16 vCPUs.", "r²SCAN single point (40 atoms, 162 k-points, spin-polarised): 17 min on 16 vCPUs (Intel Xeon).", "Together these used 11 vCPU-hours."]}}